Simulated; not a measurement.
{"formula": "NiMo6Te8", "space_group": "P1", "property": "Bader charges", "method": {"name": "r²SCAN, with Bader's analysis of the density", "program": "our DFT code", "known_error": "In our tests on over 100 crystals, our DFT code's and VASP's mean charges of an element differed by 0.01 e in the median, and by about 0.3 e at most, in perchlorates, where our DFT code's match a calculation with all the electrons."}, "notes": ["Sites are numbered by element in the order of the structure's list, and are given only where an element's atoms differ by 0.05 e or more.", "A Bader charge is not an oxidation state: in a salt it's usually smaller, and in an alloy it also counts how the atoms share the space.", "Our own script averages the atoms' charges, and gives any maximum of the density on a bond between two like atoms of a non-metal or metalloid to those atoms.", "Electrons between the atoms, as in an electride, count as an atom's unless the density has a maximum there.", "The values leave out spin–orbit coupling."], "structure": {"cell": {"a": 7.161, "b": 7.171, "c": 7.247, "alpha": 90.98, "beta": 95.12, "gamma": 89.98}, "sites": [["Ni", "1a", 0, 0, 0], ["Mo", "1a", 0.4273, 0.4973, 0.0393], ["Mo", "1a", 0.5906, 0.6224, 0.7451], ["Mo", "1a", 0.636, 0.8321, 0.0735], ["Mo", "1a", 0.7239, 0.3222, 0.9189], ["Mo", "1a", 0.7665, 0.5152, 0.2391], ["Mo", "1a", 0.9298, 0.6439, 0.9527], ["Te", "1a", 0.0774, 0.3253, 0.1291], ["Te", "1a", 0.2816, 0.8263, 0.8748], ["Te", "1a", 0.3817, 0.3061, 0.7107], ["Te", "1a", 0.4484, 0.6976, 0.3649], ["Te", "1a", 0.5653, 0.1919, 0.2339], ["Te", "1a", 0.7606, 0.9643, 0.7418], ["Te", "1a", 0.906, 0.4521, 0.6227], ["Te", "1a", 0.9656, 0.8467, 0.2985]], "relaxed_in": "r²SCAN", "starting_structure": "a calculated one from the Materials Project"}, "values": {"mean_charges_e": {"Ni": -0.01, "Mo": 0.57, "Te": -0.43}, "charges_of_unlike_sites_e": {"Te1": -0.46, "Te2": -0.5, "Te3": -0.36, "Te4": -0.5, "Te5": -0.47, "Te6": -0.36, "Te7": -0.47, "Te8": -0.3}, "mean_basin_volumes_Å3": {"Ni": 14.0, "Mo": 15.3, "Te": 33.1}}, "ground_state": {"method": "r²SCAN", "program": "our DFT code", "energy_above_hull_meV_per_atom": 0, "magnetic_order": "none"}, "run_times": {"this_property": ["Our DFT code, r²SCAN single point with Bader charges (15 atoms, 250 k-points): 63 s on 16 vCPUs (AMD EPYC)."]}}